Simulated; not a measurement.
{"formula": "CsIn3", "space_group": "I-4m2", "property": "quasiparticle band gap", "method": {"name": "G₀W₀ from HSE06, without phonons or spin–orbit coupling, but for the values that name the coupling", "program": "dft"}, "notes": ["For the gap with spin–orbit coupling, each band edge is moved as the coupling moves it in r²SCAN.", "The DFT code gives the quasiparticle levels, and our own scripts extrapolate them in plane waves and k-points and interpolate them onto a denser mesh of k-points.", "Coordinates of k are in the reciprocal axes of the conventional cell."], "caution": "Some of these results are doubtful; see the notes after them.", "values": {"band_gap_eV": 0.31, "gap_type": "indirect", "valence_top_at": "near k = (0.38, 0.38, 0)", "conduction_bottom_at": "near k = (0.38, 0.38, 1)", "least_direct_gap_eV": 0.47, "least_direct_gap_at": "near k = (0.37, 0.37, 1)", "numerical_error_eV": 0.06, "quasiparticle_weight_at_valence_top": 0.76, "quasiparticle_weight_at_conduction_bottom": 0.76, "gap_between_the_same_states_in_HSE06_eV": 0.26, "gap_between_the_same_states_with_bare_exchange_eV": 3.2, "band_gap_with_spin_orbit_eV": 0.29, "valence_top_with_spin_orbit_at": "near k = (0.39, 0.01, 1)", "least_direct_gap_with_spin_orbit_eV": 0.45}, "structure": {"cell": {"a": 7.128, "c": 16.921}, "sites": [["Cs", "2a", 0, 0, 0], ["Cs", "4f", 0, 0.5, 0.1271], ["In", "2b", 0, 0, 0.5], ["In", "8i", 0.2068, 0, 0.221], ["In", "8i", 0.3035, 0, 0.3911]], "relaxed_in": "r²SCAN", "starting_structure": "a measured one from the Crystallography Open Database"}, "ground_state": {"method": "r²SCAN", "program": "dft", "energy_above_hull_meV_per_atom": 0, "band_gap_eV": 0.15, "magnetic_order": "none"}, "notes_on_the_results": {"notes": ["At their nearest, the two edges' k-points lie 0.22 Å⁻¹ apart.", "On 32 k-points, with the screening and the empty bands cut off at 100 eV, G₀W₀'s gap is an unconverged 0.27 eV. Extrapolating the mesh, from 16 and 32 points, changes that by 0.00 eV. Extrapolating the basis, by runs with harder PAW files and cutoffs of up to 260 eV on a coarser mesh, and by a remainder that is fitted to higher cutoffs in small cells, changes it by +0.03 eV. An edge lies between the mesh's points, where the correction is interpolated. The numerical error is about ±0.06 eV, mostly from the basis.", "A gap as narrow as HSE06's screens too strongly, and one step of GW from it is unreliable.", "Spin–orbit coupling changes r²SCAN's gap by under 0.02 eV."], "on_the_method": {"known_error": "We have no test from so narrow a gap in HSE06, and in our tests on six crystals whose gaps in r²SCAN are too narrow to start from, G₀W₀ from HSE06 without spin–orbit coupling was 0.1 to 0.5 eV wider than the measured gap."}}, "run_times": {"this_property": ["G₀W₀@HSE06 quasiparticle energies with their ground state, 3 runs (12 atoms): from 80 s (4 k-points, 1,158 bands, 105 eV screening cutoff) to 4.1 min (4 k-points, 2,177 bands, 165 eV screening cutoff) on 16 vCPUs (Intel Xeon), summing to 6.9 min.", "G₀W₀@HSE06 quasiparticle energies with their ground state, 2 runs (12 atoms): 94 s (32 k-points, 1,048 bands, 100 eV screening cutoff) and 10 min (4 k-points, 4,200 bands, 260 eV screening cutoff) on 60 vCPUs.", "G₀W₀@HSE06 quasiparticle energies with their ground state (12 atoms, 4 k-points, 1,048 bands, 100 eV screening cutoff): 94 s on 4 vCPUs (Intel Xeon).", "r²SCAN+SOC single point with band energies (12 atoms, 32 k-points, with a search for the band edges over many further k-points): 40 s on 16 vCPUs (Intel Xeon).", "r²SCAN single point with band energies (12 atoms, 75 k-points, bands at 2 k-points): 15 s on 4 vCPUs (Intel Xeon).", "Together these used 14 vCPU-hours."]}}